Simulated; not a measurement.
{"material": "amorphous SiO₂/largely crystalline HfO₂ with an oxide layer of 50% Ba and 50% In", "family": "dipole layers between amorphous silica and largely crystalline hafnia", "design": {"dopant": "In", "codopant": "Ba", "share": 50}, "added_cations_1e14_per_cm2": {"Ba": 3.63, "In": 3.63}, "method": "Learned potentials made this structure. NEP89 quenched the two films, and PET-MAD relaxed them, and then, with every mass set to 25 u, melted the middle of the stack at 5000 K, held it at 3200 K for 4.5 ps, cooled it to 1400 K in 9 ps and then to 100 K, and relaxed it. r²SCAN at 500 eV (PAW, Γ point, dipole correction) then relaxed it for up to 12 steps, towards 0.12 eV/Å. Atoms tagged 0 stayed where the potentials put them, and those tagged 2 moved as one body. The undoped stacks' and crystalline oxides' values were calculated beforehand in the DFT code, with the same PAW files. A threshold shift is the vacuum step of a blank, which is the same stack with a layer of HfO₂, less this stack's.", "check_against_measurements": "This method missed its check: for six elements, differences between mean shifts were 0.32 V off, where 0.25 was allowed and predicting no change gives 0.44. That supports a large change's direction, and not its size. The other quantities are unchecked. No measured shift was compared for Ba. No measured shift was compared for In.", "limits": "There is no silicon channel, gate metal or fixed charge, and the layer was put at the interface by hand. The potentials have no explicit long-range electrostatics. PET-MAD's energies favour large dipoles more than r²SCAN's do, so it probably exaggerates differences between layers. The slab's free faces can set its gap. The melt's height is fixed by an assumed volume for each oxide, which the added thickness mostly repeats.", "note": "This is one small glass. Its step scatters from glass to glass by 0.6 to 1.2 V, depending on the layer, so only the mean of many is a prediction. A state's shares are as the DFT code divides it among the atoms, and another division would give other shares.", "zero_of_the_shifts": "The blank only adds HfO₂ to HfO₂, which should shift nothing, yet its vacuum step lies 0.26 ± 0.05 V from that of the stack with no layer, for an unknown cause. So the zero of these shifts is unsure by about that much, and those from the blank were mostly more negative than the measured ones.", "threshold_shift_of_all_cells_V": {"mean": -0.942, "standard_error": 0.076, "cells": 127, "mean_from_the_stack_with_no_layer": -0.672}, "r2SCAN": {"vacuum_step_hafnia_less_silica_eV": -1.256, "slab_gap_eV": 3.332, "highest_filled_state_shares": {"O": 0.94, "Si": 0.04, "Hf": 0.0, "Ba": 0.01, "In": 0.0}, "lowest_empty_state_shares": {"O": 0.56, "Si": 0.02, "Hf": 0.11, "Ba": 0.02, "In": 0.3}, "threshold_shift_V": -0.167, "largest_force_left_eV_per_angstrom": 0.174, "dopants": {"Ba": {"effective_coordination_number": 5.12, "oxygen_bond_angstrom": 2.721, "share_of_its_oxygens_on_Si": 0.7, "share_of_its_oxygens_on_Hf": 0.35}, "In": {"effective_coordination_number": 5.05, "oxygen_bond_angstrom": 2.165, "share_of_its_oxygens_on_Si": 0.41, "share_of_its_oxygens_on_Hf": 0.59}}, "Si_O_Si_bridges": 42, "oxygens_on_one_Si": 12, "O_O_bonds": 0}, "structure_from_the_learned_potentials": {"cell_angstrom": [10.5, 10.5, 29.0], "elements": "O O Si O O O O O O Si Si O Si Si Si O O O Si O O O Si O O O Si Si O O Si O O O Si O Si O O Si O O O O O Si O Si O Si Si O O Si Si Si O O O O O Si O O O O Si Si O O O O Hf Hf O Hf O O Hf O Hf O O Hf Hf O Hf O Hf O O O O O O Hf O O O O O Hf O Hf O O Hf Hf O O Hf O O O O O O O O O Hf O O O O Hf O O Hf Hf Hf O O Hf O Hf Hf O O O O O Hf O Ba O O O O In O O O Ba Ba O O O Ba In In In", "tags": "100001000111110101000100000111101001000111011101100111001001000100101010111212121111222121222211111122111121212122212122121122121111222222221122111111111111111111", "positions_angstrom": [[5.222, 4.271, 10.032], [2.27, 1.735, 8.241], [4.449, 5.534, 6.043], [8.019, 7.15, 5.051], [8.524, 3.012, 6.275], [0.677, 4.577, 10.303], [5.318, 6.712, 5.302], [0.569, 9.319, 8.491], [6.514, 10.289, 7.541], [2.974, 0.773, 9.373], [4.262, 6.556, 13.087], [5.821, 8.558, 9.565], [9.84, 2.092, 12.482], [2.334, 1.804, 11.819], [6.81, 8.898, 8.358], [8.825, 5.478, 15.52], [5.598, 1.404, 5.678], [8.352, 9.062, 9.016], [6.651, 0.181, 5.943], [6.735, 7.722, 7.248], [9.37, 0.597, 7.694], [1.027, 2.154, 12.71], [8.494, 4.187, 7.388], [1.124, 5.967, 8.166], [9.398, 8.479, 6.742], [2.342, 7.92, 7.02], [1.857, 1.486, 6.653], [9.69, 4.039, 10.054], [4.404, 0.98, 10.105], [4.156, 5.032, 12.419], [8.281, 4.522, 16.7], [7.057, 4.287, 8.088], [3.02, 3.122, 11.184], [2.818, 5.676, 5.949], [5.484, 4.293, 8.433], [9.051, 2.756, 13.724], [4.62, 2.615, 6.176], [8.17, 0.663, 5.506], [8.886, 5.684, 6.972], [5.949, 8.348, 11.174], [4.812, 7.417, 11.82], [1.298, 2.588, 16.238], [1.88, 10.378, 6.421], [7.43, 7.648, 11.38], [9.511, 2.738, 11.013], [1.469, 5.911, 9.773], [4.791, 5.529, 7.638], [3.858, 4.48, 10.906], [5.686, 9.809, 11.835], [1.972, 9.331, 7.654], [1.638, 6.504, 6.7], [8.688, 5.273, 10.592], [9.413, 0.522, 12.594], [8.248, 6.235, 11.875], [9.27, 1.555, 6.371], [6.573, 7.714, 5.629], [1.108, 7.218, 10.546], [0.367, 1.914, 6.094], [4.869, 4.063, 5.443], [6.017, 1.881, 12.086], [4.868, 2.918, 7.777], [9.285, 6.987, 6.089], [3.149, 9.836, 8.646], [7.286, 5.526, 12.93], [9.59, 3.572, 8.416], [6.321, 9.27, 5.156], [4.994, 0.797, 11.65], [9.541, 9.507, 7.998], [1.863, 0.808, 10.598], [3.066, 2.214, 5.856], [3.028, 5.502, 10.002], [0.346, 6.641, 5.698], [5.01, 4.639, 19.682], [8.389, 4.3, 19.82], [4.094, 2.39, 15.975], [3.211, 0.654, 22.412], [5.04, 5.976, 18.11], [8.461, 9.746, 21.933], [5.035, 10.116, 19.72], [6.71, 7.341, 23.947], [0.085, 1.97, 17.76], [10.22, 0.251, 15.64], [10.286, 5.73, 20.224], [4.47, 6.776, 16.098], [10.211, 5.902, 22.423], [3.207, 4.528, 23.897], [8.464, 3.237, 23.52], [1.82, 2.608, 18.755], [4.962, 8.489, 23.518], [5.524, 8.302, 19.413], [1.462, 7.018, 22.131], [4.96, 1.773, 22.127], [4.962, 7.02, 22.129], [3.209, 9.778, 23.88], [0.141, 7.662, 16.79], [8.56, 10.083, 19.717], [2.068, 8.045, 19.215], [10.266, 0.488, 20.349], [8.149, 8.974, 15.28], [4.309, 8.75, 16.119], [10.21, 7.34, 23.946], [3.211, 5.901, 22.424], [3.174, 0.251, 20.227], [1.321, 4.18, 19.86], [9.986, 3.145, 19.561], [1.389, 5.17, 18.124], [6.71, 5.904, 22.42], [2.856, 3.543, 17.036], [10.215, 2.088, 23.94], [6.771, 3.989, 16.432], [8.461, 8.492, 23.518], [1.029, 0.001, 17.844], [8.466, 4.496, 21.94], [1.465, 1.772, 22.121], [1.457, 9.744, 21.933], [6.759, 3.333, 19.413], [6.713, 9.784, 23.89], [7.777, 8.857, 18.078], [4.966, 9.745, 21.934], [10.216, 4.53, 23.898], [1.406, 9.851, 19.7], [3.211, 2.084, 23.947], [6.775, 5.832, 20.251], [6.509, 7.189, 16.458], [4.957, 4.494, 21.941], [4.96, 3.237, 23.522], [5.369, 0.342, 17.896], [6.712, 4.531, 23.892], [0.581, 6.961, 18.625], [6.745, 7.045, 18.49], [9.622, 9.378, 16.928], [3.158, 5.198, 20.303], [8.46, 7.021, 22.129], [10.213, 0.653, 22.414], [6.711, 2.091, 23.943], [1.461, 8.488, 23.518], [6.711, 0.655, 22.415], [3.214, 7.338, 23.949], [10.21, 9.782, 23.888], [8.462, 1.772, 22.127], [3.135, 5.27, 16.049], [4.34, 3.274, 18.461], [1.464, 3.237, 23.519], [1.461, 4.493, 21.938], [6.099, 3.468, 13.893], [8.96, 0.611, 18.06], [6.777, 0.972, 15.589], [9.419, 6.878, 12.828], [9.223, 3.269, 17.01], [5.861, 2.276, 17.24], [9.997, 8.644, 19.285], [8.291, 5.495, 18.105], [3.534, 0.956, 12.586], [0.815, 5.638, 14.583], [2.542, 0.314, 15.43], [6.776, 0.412, 20.312], [2.968, 7.018, 13.887], [5.395, 6.48, 14.3], [10.22, 8.954, 11.341], [7.687, 6.932, 14.588], [6.276, 9.559, 16.395], [8.548, 0.778, 14.54]]}, "structure_after_r2SCAN": {"cell_angstrom": [10.5, 10.5, 29.0], "elements": "O O Si O O O O O O Si Si O Si Si Si O O O Si O O O Si O O O Si Si O O Si O O O Si O Si O O Si O O O O O Si O Si O Si Si O O Si Si Si O O O O O Si O O O O Si Si O O O O Hf Hf O Hf O O Hf O Hf O O Hf Hf O Hf O Hf O O O O O O Hf O O O O O Hf O Hf O O Hf Hf O O Hf O O O O O O O O O Hf O O O O Hf O O Hf Hf Hf O O Hf O Hf Hf O O O O O Hf O Ba O O O O In O O O Ba Ba O O O Ba In In In", "tags": "100001000111110101000100000111101001000111011101100111001001000100101010111212121111222121222211111122111121212122212122121122121111222222221122111111111111111111", "positions_angstrom": [[5.246, 4.36, 10.027], [2.27, 1.735, 8.241], [4.449, 5.534, 6.043], [8.019, 7.15, 5.051], [8.524, 3.012, 6.275], [0.661, 4.675, 10.337], [5.318, 6.712, 5.302], [0.569, 9.319, 8.491], [6.514, 10.289, 7.541], [3.018, 0.775, 9.353], [4.21, 6.58, 13.025], [5.813, 8.548, 9.546], [10.054, 2.168, 12.415], [2.482, 1.849, 11.756], [6.81, 8.898, 8.358], [9.367, 5.167, 15.371], [5.598, 1.404, 5.678], [8.348, 9.063, 9.013], [6.651, 0.181, 5.943], [6.735, 7.722, 7.248], [9.37, 0.597, 7.694], [1.226, 2.335, 12.638], [8.494, 4.187, 7.388], [1.124, 5.967, 8.166], [9.398, 8.479, 6.742], [2.342, 7.92, 7.02], [1.857, 1.486, 6.653], [9.72, 4.036, 10.022], [4.48, 0.96, 10.031], [4.028, 5.035, 12.383], [8.741, 4.099, 16.402], [7.057, 4.287, 8.088], [3.106, 3.124, 10.999], [2.818, 5.676, 5.949], [5.484, 4.293, 8.433], [9.369, 2.974, 13.629], [4.62, 2.615, 6.176], [8.17, 0.663, 5.506], [8.886, 5.684, 6.972], [5.944, 8.309, 11.146], [4.777, 7.389, 11.73], [1.748, 2.278, 15.961], [1.88, 10.378, 6.421], [7.403, 7.56, 11.348], [9.64, 2.696, 10.931], [1.456, 5.992, 9.766], [4.791, 5.529, 7.638], [3.848, 4.546, 10.835], [5.717, 9.78, 11.808], [1.972, 9.331, 7.654], [1.638, 6.504, 6.7], [8.635, 5.204, 10.5], [9.696, 0.623, 12.708], [8.243, 6.151, 11.79], [9.27, 1.555, 6.371], [6.573, 7.714, 5.629], [1.108, 7.332, 10.478], [0.367, 1.914, 6.094], [4.869, 4.063, 5.443], [6.199, 1.867, 11.917], [4.868, 2.918, 7.777], [9.285, 6.987, 6.089], [3.149, 9.836, 8.646], [7.403, 5.402, 12.923], [9.59, 3.572, 8.416], [6.321, 9.27, 5.156], [5.13, 0.806, 11.548], [9.541, 9.507, 7.998], [1.955, 0.798, 10.616], [3.066, 2.214, 5.856], [3.015, 5.576, 9.959], [0.346, 6.641, 5.698], [5.464, 4.228, 19.467], [8.859, 3.834, 19.583], [4.551, 2.031, 15.755], [3.706, 0.171, 22.175], [5.508, 5.573, 17.936], [8.955, 9.263, 21.696], [5.525, 9.662, 19.502], [7.204, 6.858, 23.709], [0.591, 1.511, 17.464], [10.654, 0.086, 15.567], [10.766, 5.266, 19.978], [4.871, 6.491, 16.067], [10.705, 5.419, 22.186], [3.701, 4.044, 23.66], [8.959, 2.754, 23.282], [2.294, 2.202, 18.473], [5.457, 8.006, 23.28], [6.032, 7.857, 19.165], [1.957, 6.535, 21.894], [5.454, 1.289, 21.889], [5.456, 6.537, 21.891], [3.703, 9.295, 23.643], [0.619, 7.314, 16.568], [9.063, 9.625, 19.51], [2.582, 7.621, 18.872], [10.764, 0.053, 20.117], [8.62, 8.603, 15.22], [4.794, 8.478, 16.058], [10.704, 6.857, 23.709], [3.706, 5.418, 22.186], [3.662, -0.207, 20.002], [1.793, 3.758, 19.598], [10.441, 2.731, 19.172], [1.906, 4.775, 17.882], [7.205, 5.421, 22.183], [3.3, 3.198, 16.773], [10.709, 1.604, 23.703], [7.209, 3.666, 16.12], [8.956, 8.008, 23.281], [1.551, -0.385, 17.634], [8.96, 4.013, 21.703], [1.96, 1.288, 21.884], [1.951, 9.26, 21.696], [7.234, 2.883, 19.095], [7.208, 9.3, 23.652], [8.303, 8.377, 17.906], [5.461, 9.261, 21.697], [10.71, 4.047, 23.66], [1.9, 9.399, 19.467], [3.706, 1.601, 23.709], [7.282, 5.37, 20.012], [6.927, 6.746, 16.248], [5.451, 4.011, 21.704], [5.455, 2.754, 23.284], [5.86, -0.01, 17.741], [7.206, 4.047, 23.654], [1.052, 6.562, 18.36], [7.258, 6.597, 18.27], [10.051, 9.005, 16.668], [3.625, 4.78, 20.076], [8.954, 6.538, 21.892], [10.707, 0.169, 22.176], [7.205, 1.607, 23.705], [1.956, 8.004, 23.28], [7.205, 0.172, 22.177], [3.708, 6.855, 23.712], [10.705, 9.298, 23.651], [8.957, 1.288, 21.889], [3.623, 4.917, 15.755], [4.772, 2.915, 18.235], [1.958, 2.753, 23.282], [1.956, 4.009, 21.701], [5.964, 3.426, 13.769], [9.43, 0.168, 17.863], [7.241, 0.71, 15.506], [9.499, 6.765, 12.658], [9.582, 2.714, 16.554], [6.328, 1.946, 17.066], [10.518, 8.194, 19.129], [8.794, 4.985, 17.858], [3.707, 1.051, 12.529], [1.203, 5.173, 14.221], [3.062, -0.121, 15.232], [7.272, -0.062, 20.097], [2.878, 7.107, 13.702], [5.381, 6.405, 14.149], [10.136, 8.976, 11.401], [8.188, 6.629, 14.512], [6.78, 9.27, 16.238], [9.093, 1.196, 14.768]]}, "run_times": ["melt and quench of 2 cells with the learned potential PET-MAD, 64 runs (162 atoms): 2,210 to 11,181 s each on 4 vCPUs (AMD EPYC, Intel Xeon).", "r²SCAN relaxation, 127 runs (162 atoms): 112 to 1,257 s each on 16 vCPUs (AMD EPYC, Intel Xeon).", "HSE06 single point, 4 runs (162 atoms): 539 to 985 s each on 16 vCPUs (AMD EPYC, Intel Xeon)."]}